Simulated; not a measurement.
{"formula": "C10H10Cl5FeN2", "space_group": "Ama2", "property": "magnetic ground state among collinear orders", "method": {"name": "r²SCAN+rVV10", "program": "dft", "known_error": "On insulators without a U in our tests, it told rightly whether a magnet has a net moment or is an antiferromagnet in 124 of 135, missed measured ordered moments by 0.4 μB on average, and gave an order to 9 of 22 that really have none. Its competing phases and elements may have used any of our builds. Put on one zero, their energies agreed within 0.13 meV per atom in nine of ten, but about one magnetic run in fifty ended in another state."}, "notes": ["The moments are spins alone, and a site's is that within a sphere whose radius is about 0.4 of its atom's shortest bond.", "A label such as Cl1 counts that element's sites, in the structure's order.", "Without a U, the gap in r²SCAN+rVV10 of a compound with moments on an open d shell can be several times too narrow."], "caution": "Some of these results are doubtful; see the notes after them.", "structure": {"cell": {"a": 16.69, "b": 11.272, "c": 7.288}, "sites": [["N", "4b", 0.25, 0.0817, 0], ["N", "4b", 0.25, 0.3676, 0.1558], ["H", "4b", 0.25, 0.0394, 0.1252], ["H", "4b", 0.25, 0.4098, 0.0305], ["H", "8c", 0.1199, 0.1885, 0.6998], ["H", "8c", 0.12, 0.2678, 0.4616], ["H", "8c", 0.1262, 0.0839, 0.9978], ["H", "8c", 0.1261, 0.3671, 0.1592], ["Fe", "4a", 0, 0, 0.3361], ["C", "4b", 0.25, 0.1977, 0.6701], ["C", "4b", 0.25, 0.2583, 0.4909], ["C", "8c", 0.178, 0.2868, 0.4028], ["C", "8c", 0.178, 0.1675, 0.7569], ["C", "8c", 0.1794, 0.109, 0.9225], ["C", "8c", 0.1794, 0.3417, 0.2342], ["Cl", "4a", 0, 0, 0.6449], ["Cl", "8c", 0.0079, 0.17, 0.1767], ["Cl", "8c", 0.1461, 0.4833, 0.8355]], "relaxed_in": "r²SCAN+rVV10", "starting_structure": "a measured one from the Crystallography Open Database"}, "values": {"magnetic_order": "antiferromagnetic", "kind_of_order_is_decided_in_this_method": true, "net_moment_μB_per_formula_unit": 0.0, "site_moments_μB": {"Fe": [3.87, -3.87], "Cl1": [0.15, -0.15], "Cl2": [0.15, -0.15], "Cl3": [0.1, -0.1]}, "list_of_orders": [{"order": "spins opposed in half of the Fe–Fe pairs at 6.71 Å and all at 8.35 Å", "energy_meV_per_magnetic_atom": -7.2}, {"order": "the ground state's order (spins opposed in none of the Fe–Fe pairs at 6.71 Å and all at 8.35 Å)", "energy_meV_per_magnetic_atom": -7.1}, {"order": "spins opposed in all of the Fe–Fe pairs at 6.71 Å and all at 8.35 Å", "energy_meV_per_magnetic_atom": -6.8}, {"order": "spins opposed in half of the Fe–Fe pairs at 6.71 Å and half at 8.35 Å", "energy_meV_per_magnetic_atom": -3.7}, {"order": "parallel spins", "energy_meV_per_magnetic_atom": 0}]}, "ground_state": {"method": "r²SCAN+rVV10", "program": "dft", "energy_above_hull_meV_per_atom": 171}, "notes_on_the_results": {"notes": ["By their coarse meshes of k-points, the list's energies can be several meV off.", "Spins are parallel out to 7.29 Å, and opposed in all of the Fe–Fe pairs at 8.35 Å and in all at 10.71 Å. The spins form alternating (100) layers, 8.3 Å apart. With its spins parallel, the net moment is 5.00 μB per formula unit, which counts the spin outside the spheres too.", "This is the lowest state found from ten collinear starts. The list's distances and energies, per Fe, are from rougher runs with fewer k-points, on the structure relaxed from parallel spins. With the two compared states relaxed and with the full k-points, this state lies 7.2 meV per Fe below parallel spins. The order that is lowest in the list has no final run to set against this one, so the pattern of the opposed spins is in doubt. The list leaves out further states, from −3.6 up."]}}